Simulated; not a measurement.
{"formula": "C14H18N2O4", "space_group": "P-1", "property": "electric field gradients and quadrupole couplings", "method": {"name": "r²SCAN+rVV10", "program": "dft", "known_error": "In our tests on 74 crystals, 83 quadrupole couplings of various elements lay typically 10% from the measured ones, and within 25% four times in five, though small ones can be far off."}, "notes": ["The gradients are for atoms at rest. Vzz is the tensor's principal value of largest size. A coupling is the size of eQVzz/h, for the isotope's tabulated quadrupole moment Q (Stone, IAEA, INDC(NDS)-0833, 2021). A site's number counts its element's sites in the structure's order.", "Our tests had no ²H, and no ¹⁴N in a molecule. Where water or a CH₃, NH₃ or NH₄ group turns, a measured coupling is an average, and can be far smaller.", "The remaining notes are on the crystal's structure and ground state.", "In a crystal of molecules, the gap in r²SCAN+rVV10 was typically 35 to 45% narrower than by G₀W₀ in our tests."], "caution": "Some of these results are doubtful; see the notes after them.", "structure": {"cell": {"a": 7.533, "b": 9.304, "c": 10.432, "alpha": 65.76, "beta": 79.8, "gamma": 68.68}, "sites": [["C", "2i", 0.0534, 0.2097, 0.2472], ["C", "2i", 0.1058, 0.5421, 0.2381], ["C", "2i", 0.1285, 0.7256, 0.3426], ["C", "2i", 0.1313, 0.1134, 0.38], ["C", "2i", 0.1491, 0.673, 0.7706], ["C", "2i", 0.1674, 0.1978, 0.1286], ["C", "2i", 0.2073, 0.7828, 0.0939], ["C", "2i", 0.3176, 0.0049, 0.3946], ["C", "2i", 0.3185, 0.4399, 0.2554], ["C", "2i", 0.3262, 0.6002, 0.3882], ["C", "2i", 0.3541, 0.0922, 0.1429], ["C", "2i", 0.3669, 0.1232, 0.7122], ["C", "2i", 0.4155, 0.6871, 0.1381], ["C", "2i", 0.4312, -0.0058, 0.2756], ["H", "2i", 0.0186, 0.4966, 0.331], ["H", "2i", 0.0174, 0.6987, 0.4218], ["H", "2i", 0.0434, 0.1236, 0.4716], ["H", "2i", 0.0732, 0.2056, 0.8063], ["H", "2i", 0.0526, 0.5429, 0.1473], ["H", "2i", 0.1231, 0.8534, 0.3159], ["H", "2i", 0.1093, 0.274, 0.0252], ["H", "2i", 0.1794, 0.7629, 0.0045], ["H", "2i", 0.1722, 0.9155, 0.069], ["H", "2i", 0.3177, 0.4907, 0.4801], ["H", "2i", 0.3424, 0.3258, 0.3491], ["H", "2i", 0.376, 0.9277, 0.498], ["H", "2i", 0.3817, 0.4112, 0.1629], ["H", "2i", 0.4153, 0.657, 0.4094], ["H", "2i", 0.4419, 0.0827, 0.051], ["H", "2i", 0.4298, 0.5385, 0.7014], ["H", "2i", 0.4813, 0.7626, 0.1576], ["H", "2i", 0.5036, 0.6383, 0.0611], ["O", "2i", 0.2173, 0.6035, 0.89], ["O", "2i", 0.2374, 0.6512, 0.6602], ["O", "2i", 0.2674, 0.1023, 0.8275], ["O", "2i", 0.3106, 0.2325, 0.5953], ["N", "2i", 0.081, 0.7173, 0.2139], ["N", "2i", 0.4196, 0.5419, 0.2719]], "relaxed_in": "r²SCAN+rVV10", "starting_structure": "a measured one from the Crystallography Open Database"}, "values": {"sites": {"C1": {"Vzz_1e21_V_per_m2": 2.89, "asymmetry": 0.29}, "C2": {"Vzz_1e21_V_per_m2": 3.32, "asymmetry": 0.42}, "C3": {"Vzz_1e21_V_per_m2": 3.4, "asymmetry": 0.45}, "C4": {"Vzz_1e21_V_per_m2": 3.3, "asymmetry": 0.05}, "C5": {"Vzz_1e21_V_per_m2": 3.61, "asymmetry": 0.26}, "C6": {"Vzz_1e21_V_per_m2": 3.3, "asymmetry": 0.08}, "C7": {"Vzz_1e21_V_per_m2": 3.53, "asymmetry": 0.56}, "C8": {"Vzz_1e21_V_per_m2": 3.36, "asymmetry": 0.04}, "C9": {"Vzz_1e21_V_per_m2": 3.48, "asymmetry": 0.55}, "C10": {"Vzz_1e21_V_per_m2": 3.54, "asymmetry": 0.47}, "C11": {"Vzz_1e21_V_per_m2": 3.32, "asymmetry": 0.06}, "C12": {"Vzz_1e21_V_per_m2": 3.64, "asymmetry": 0.3}, "C13": {"Vzz_1e21_V_per_m2": 3.37, "asymmetry": 0.48}, "C14": {"Vzz_1e21_V_per_m2": 2.85, "asymmetry": 0.33}, "H1": {"Vzz_1e21_V_per_m2": 2.68, "asymmetry": 0.06, "isotope": "2H", "quadrupole_coupling_size_MHz": 0.185, "highest_NQR_line_MHz": 0.142}, "H2": {"Vzz_1e21_V_per_m2": 2.65, "asymmetry": 0.04, "isotope": "2H", "quadrupole_coupling_size_MHz": 0.183, "highest_NQR_line_MHz": 0.139}, "H3": {"Vzz_1e21_V_per_m2": 2.94, "asymmetry": 0.03, "isotope": "2H", "quadrupole_coupling_size_MHz": 0.203, "highest_NQR_line_MHz": 0.154}, "H4": {"Vzz_1e21_V_per_m2": 0.67, "asymmetry": 0.05, "isotope": "2H", "quadrupole_coupling_size_MHz": 0.047, "highest_NQR_line_MHz": 0.036}, "H5": {"Vzz_1e21_V_per_m2": 2.68, "asymmetry": 0.08, "isotope": "2H", "quadrupole_coupling_size_MHz": 0.185, "highest_NQR_line_MHz": 0.142}, "H6": {"Vzz_1e21_V_per_m2": 2.66, "asymmetry": 0.06, "isotope": "2H", "quadrupole_coupling_size_MHz": 0.184, "highest_NQR_line_MHz": 0.141}, "H7": {"Vzz_1e21_V_per_m2": 2.96, "asymmetry": 0.03, "isotope": "2H", "quadrupole_coupling_size_MHz": 0.204, "highest_NQR_line_MHz": 0.155}, "H8": {"Vzz_1e21_V_per_m2": 2.52, "asymmetry": 0.07, "isotope": "2H", "quadrupole_coupling_size_MHz": 0.174, "highest_NQR_line_MHz": 0.134}, "H9": {"Vzz_1e21_V_per_m2": 2.7, "asymmetry": 0.05, "isotope": "2H", "quadrupole_coupling_size_MHz": 0.187, "highest_NQR_line_MHz": 0.142}, "H10": {"Vzz_1e21_V_per_m2": 2.57, "asymmetry": 0.04, "isotope": "2H", "quadrupole_coupling_size_MHz": 0.178, "highest_NQR_line_MHz": 0.135}, "H11": {"Vzz_1e21_V_per_m2": 2.6, "asymmetry": 0.06, "isotope": "2H", "quadrupole_coupling_size_MHz": 0.179, "highest_NQR_line_MHz": 0.137}, "H12": {"Vzz_1e21_V_per_m2": 2.88, "asymmetry": 0.04, "isotope": "2H", "quadrupole_coupling_size_MHz": 0.199, "highest_NQR_line_MHz": 0.151}, "H13": {"Vzz_1e21_V_per_m2": 2.7, "asymmetry": 0.06, "isotope": "2H", "quadrupole_coupling_size_MHz": 0.187, "highest_NQR_line_MHz": 0.143}, "H14": {"Vzz_1e21_V_per_m2": 2.66, "asymmetry": 0.04, "isotope": "2H", "quadrupole_coupling_size_MHz": 0.184, "highest_NQR_line_MHz": 0.14}, "H15": {"Vzz_1e21_V_per_m2": 2.95, "asymmetry": 0.03, "isotope": "2H", "quadrupole_coupling_size_MHz": 0.204, "highest_NQR_line_MHz": 0.155}, "H16": {"Vzz_1e21_V_per_m2": 0.77, "asymmetry": 0.04, "isotope": "2H", "quadrupole_coupling_size_MHz": 0.053, "highest_NQR_line_MHz": 0.041}, "H17": {"Vzz_1e21_V_per_m2": 2.69, "asymmetry": 0.08, "isotope": "2H", "quadrupole_coupling_size_MHz": 0.186, "highest_NQR_line_MHz": 0.143}, "H18": {"Vzz_1e21_V_per_m2": 2.68, "asymmetry": 0.05, "isotope": "2H", "quadrupole_coupling_size_MHz": 0.185, "highest_NQR_line_MHz": 0.141}, "O1": {"Vzz_1e21_V_per_m2": -14.0, "asymmetry": 0.31, "isotope": "17O", "quadrupole_coupling_size_MHz": 8.68, "highest_NQR_line_MHz": 2.56}, "O2": {"Vzz_1e21_V_per_m2": -10.3, "asymmetry": 0.91, "isotope": "17O", "quadrupole_coupling_size_MHz": 6.4, "highest_NQR_line_MHz": 1.72}, "O3": {"Vzz_1e21_V_per_m2": -10.7, "asymmetry": 0.91, "isotope": "17O", "quadrupole_coupling_size_MHz": 6.63, "highest_NQR_line_MHz": 1.78}, "O4": {"Vzz_1e21_V_per_m2": -14.0, "asymmetry": 0.3, "isotope": "17O", "quadrupole_coupling_size_MHz": 8.66, "highest_NQR_line_MHz": 2.56}, "N1": {"Vzz_1e21_V_per_m2": -4.92, "asymmetry": 0.04, "Vzz_axis": "towards a neighbouring H", "isotope": "14N", "quadrupole_coupling_size_MHz": 2.43, "highest_NQR_line_MHz": 1.85}, "N2": {"Vzz_1e21_V_per_m2": -4.69, "asymmetry": 0.01, "Vzz_axis": "towards a neighbouring H", "isotope": "14N", "quadrupole_coupling_size_MHz": 2.32, "highest_NQR_line_MHz": 1.75}}}, "ground_state": {"method": "r²SCAN+rVV10", "program": "dft", "energy_above_hull_meV_per_atom": 162, "magnetic_order": "none"}, "notes_on_the_results": {"notes": ["By Löwdin's projections, N1's p orbital along the axis of Vzz holds 1.43 electrons, and the two across it 1.20 each on average; N2's p orbital along the axis of Vzz holds 1.42 electrons, and the two across it 1.20 each on average. These counts move charge from anions to cations, so they compare only between sites with like neighbours, and to about 0.03 electron. In our tests such counts followed large changes of a gradient, but not always those of about 10%.", "Where the asymmetry is near 1, Vzz's sign and axis say little.", "The remaining notes are on the crystal's structure and ground state.", "Its volume ends 8% smaller than in the measured structure from which it began. The calculation leaves out thermal and zero-point expansion."]}, "run_times": {"this_property": ["r²SCAN+rVV10 single point with electric field gradients (76 atoms, 72 k-points): 60 s on 16 vCPUs (Intel Xeon).", "r²SCAN+rVV10 single point (76 atoms, 72 k-points): 2.2 min on 16 vCPUs (Intel Xeon).", "Together these used 52 vCPU-minutes."]}}